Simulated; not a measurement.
{"formula": "KCuTe", "space_group": "P-6m2", "property": "refractive index and optical absorption", "method": {"name": "r²SCAN+rVV10 by independent particles, moved to HSE06's gap, without excitons, local fields, phonons or spin–orbit coupling", "program": "dft", "known_error": "In our tests on 54 crystals with direct gaps over 1.2 eV, it missed the refractive index measured below the gap by 3% on average, while Abbe numbers were about a quarter too high, and absorption near the edge was often only half the measured."}, "notes": ["If p, d or f levels of Te form a band edge, spin–orbit coupling mixes them, which can shrink the spread between polarisations.", "The onsets share the error of HSE06's gap. In our tests on 80 compounds of Cu or Ag, HSE06 missed the measured gap by 0.35 eV on average, and was usually too narrow.", "The remaining notes are on the crystal's structure and ground state.", "r²SCAN+rVV10 puts Cu's and Ag's filled d levels too high, so such a compound's gap is typically 0.6 to 1.1 eV too narrow, and can close.", "With spin–orbit coupling a gap in r²SCAN+rVV10 is usually too narrow, so it needn't be nearer the real one than the gap without."], "caution": "Some of these results are doubtful; see the notes after them.", "values": {"refractive_index_at_long_wavelengths": 2.47, "electronic_permittivity": 6.12, "refractive_index_at_589_nm": 2.81, "refractive_index_at_589_nm_by_polarisation": {"across c": 3.08, "along c": 2.17}, "birefringence_at_long_wavelengths": 0.58, "birefringence_at_589_nm": 0.914, "abbe_number": null, "onset_of_direct_absorption_at_1_per_μm_eV": 1.78, "onset_above_band_gap_eV": 0.16, "onset_of_direct_absorption_at_10_per_μm_eV": 2.51, "direct_absorption_at_589_nm_per_μm": 5.4, "efficiency_of_an_ideal_solar_cell_0.5_μm_thick_by_direct_absorption_percent": 24.1}, "structure": {"cell": {"a": 4.411, "c": 5.008}, "sites": [["K", "1a", 0, 0, 0], ["Cu", "1d", "1/3", "2/3", 0.5], ["Te", "1f", "2/3", "1/3", 0.5]], "relaxed_in": "r²SCAN+rVV10", "starting_structure": "a calculated one from the Alexandria database"}, "ground_state": {"method": "r²SCAN+rVV10", "program": "dft", "energy_above_hull_meV_per_atom": 10, "magnetic_order": "none"}, "notes_on_the_results": {"notes": ["Every transition is moved up by 0.66 eV, which makes the least direct gap 1.77 eV, as in HSE06. The band gap in HSE06 is 1.62 eV, and without phonons nothing is absorbed between the two.", "The transition across r²SCAN+rVV10's least direct gap, at Γ, is allowed: its Kane energy 2|p|²/m is 5.45 eV, as a mean over polarisations (8.2 across c and 0.00 along c). That is summed over the 2 transitions within about 0.03 eV of the lowest.", "Some polarisation reaches 1 per μm at 1.77 eV, and at 3.82 eV all of them do, a spread of 2.04 eV. By axis, it is first reached at 1.77 eV across c and 3.82 eV along c.", "Up to 9 eV, the mean ε₂, smoothed by 0.1 eV, has peaks of 7.4 at 4.3 eV, 9.0 at 4.9 eV and 5.4 at 7.1 eV.", "Light of 589 nm lies above the direct gap, so the index there is the real part of a complex one, which we haven't tested and which can change fast with the wavelength. The mean index doesn't rise from 656 nm to 486, where it is 2.83 and 2.81, so it has no Abbe number.", "Sunlight (AM1.5G) offers 24.8 mA/cm² above the band gap of 1.62 eV, of which a film 500 nm thick on a mirror, with no reflection at its front, absorbs 19.9 by direct transitions. With only the radiative loss of a perfect absorber with that gap, a film's efficiency would be 24.1%.", "Spin–orbit coupling, which is left out, narrows the least direct gap by 0.17 eV, and may move the onsets by as much. The absorption at 589 nm could then be much stronger.", "The remaining notes are on the crystal's structure and ground state.", "Another structure of this formula, a measured one (COD 7221373) in space group P6_3/mmc, lies 8 meV per atom below the crystal."]}, "run_times": {"this_property": ["HSE06 single point (3 atoms, 6×6×6 k-mesh): 13 s on 16 vCPUs (Intel Xeon).", "r²SCAN+rVV10 single point with independent-particle optics (3 atoms, 448 k-points, 38 bands, k·p interpolation between the k-points): 35 s on 4 vCPUs (Intel Xeon).", "r²SCAN+rVV10 single point with independent-particle optics (3 atoms, 448 k-points, 1 k-point for the optics, 6 empty bands): 15 s on 4 vCPUs (Intel Xeon).", "Together these used 6.8 vCPU-minutes."]}}